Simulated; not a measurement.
{"formula": "CrRhP", "space_group": "Pnma", "property": "altermagnetism and spin splitting", "method": {"name": "r²SCAN", "program": "dft", "known_error": "Its classing of a given order agreed with a second analysis for all 137 antiferromagnets in our tests, so it is as sure as the calculated order and structure."}, "notes": ["These values belong to the calculated collinear order, which may well not be the real one, and another order would have others.", "The remaining notes are on the crystal's structure and ground state.", "r²SCAN can give a metal moments that are too large, or that the real one lacks, and can choose the wrong order.", "r²SCAN's large moments on Cr made several metals' volumes over 5% too large in our tests."], "caution": "The crystal's structure or ground state is in some doubt; see the notes after the results.", "values": {"is_altermagnet": false, "largest_spin_moment_within_a_sphere_μB": 3.14, "best_other_order_less_best_altermagnet_meV_per_magnetic_atom": -53}, "structure": {"cell": {"a": 6.184, "b": 3.674, "c": 7.107}, "sites": [["Cr", "4c", 0.0239, 0.25, 0.1612], ["Rh", "4c", 0.1516, 0.25, 0.5701], ["P", "4c", 0.2687, 0.25, 0.8747]], "relaxed_in": "r²SCAN", "starting_structure": "a calculated one from the Open Quantum Materials Database"}, "ground_state": {"method": "r²SCAN", "program": "dft", "energy_above_hull_meV_per_atom": 0, "magnetic_order": "antiferromagnetic"}, "notes_on_the_results": {"notes": ["In the calculated order, spins are opposed in all of the Cr–Cr pairs at 2.95 Å and in half at 3.34 Å. The real crystal's pattern can be another.", "It isn't an altermagnet, since a translation takes one spin's atoms to the other's, which makes the two spins' bands the same at every k-point. Of the orders that were searched, the best altermagnet lies 53 meV per Cr higher. That compares the best order of each sort on the structure and k-points of the search's rougher runs, and so leaves out what each gains by relaxing.", "The remaining notes are on the crystal's structure and ground state.", "In its magnetic order, a distortion shifts atoms by up to 0.03 Å, which is averaged out in the structure that is given.", "The ground state's bands, in r²SCAN, touch or overlap only slightly, and that functional can close a real gap."]}}